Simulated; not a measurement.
{"material": "amorphous Y₀.₆Si₀.₄O₁.₇ on 4H-SiC", "family": "amorphous insulators on GaN and silicon carbide", "design": {"channel": "4H-SiC", "host": "Y", "guest": "Si", "share": 0.4, "nitrogen": 0}, "what": "one periodic stack of amorphous Y₀.₆Si₀.₄O₁.₇ and 4H-SiC(0001), with two interfaces", "formula": "Y22C120H24O75Si135", "method": "Quenched from the melt with the learned potential PET-MAD, and partly relaxed in r²SCAN with the channel's inner planes held. The barriers use this stack's line-up, HSE06 edges for the channel, and dielectric-dependent PBE0 edges for the vibrating glass. The channel is two mirrored halves, whose backs are capped with hydrogen and face each other across a gap.", "check_against_measurements": {"summary": "Barriers for holes were compared with 18 photoemission values from three groups, mostly of simple oxides on GaN. A change of insulator within one group's values was 0.63 eV off, against 1.03 eV for predicting no change, but among the metal oxides alone it was hardly better than predicting no change. Barriers for electrons failed the same check (1.6 eV off, no better than no change), and oxynitrides, the interface's own dipole and the other properties are unchecked.", "properties": {"barrier for holes": {"bar": "missed, with an error in a change of 0.63 eV, where 0.5 was allowed and predicting no change gives 1.03", "least_change_taken_as_resolved": "0.65 eV"}}, "failed": {"barrier for electrons": "an error in a change of 1.63 eV, against a bar of 0.50 and 1.60 for predicting no change"}}, "known_limit": "Against 12 measured cases on GaN and SiC, ten of this method's conduction edges were within about 0.8 eV, as often high as low. MgO's was about 3 eV too low, and that of an oxide of Al and Ti 1.5 eV too high. So a change in the barrier for electrons between insulators was no better than predicting none.", "caveats": ["By our own rule, a cell is partly crystallised if its cations' strongest Bragg peak is over half a perfect crystal's. Glassy ones have 0.15 to 0.4 of it, and some lie between.", "The hybrid's gaps of these glasses can miss those of real films by about 2 eV either way. Silica's is 9.9 eV against a measured 8.9 (Afanas'ev and Stesmans, 2000), and MgO's barriers on GaN are 2.3 eV for holes and 0.1 for electrons, against a measured 1.2 and 2.8 (Supardan and colleagues, 2019)."], "quench_ps": 13.8, "partly_crystallised": false, "strongest_bragg_peak_of_the_cations": 0.283, "barriers_ev": {"electrons": 1.537, "holes": 2.233}, "r2scan_gap_at_one_k_point_ev": 2.576, "largest_force_left_ev_angstrom": 0.083, "structure_from_learned_potential": {"lattice_angstrom": [[9.228, 5.328, 0.0], [-9.228, 5.328, 0.0], [0.0, 0.0, 45.697]], "sites_fractional": [["Si", 0.0048, 0.5104, 0.6007], ["Si", 0.1641, 0.8391, 0.6007], ["Si", 0.0061, 0.0075, 0.599], ["Si", 0.17, 0.3375, 0.5996], ["Si", 0.3368, 0.6713, 0.5983], ["Si", 0.3408, 0.1711, 0.5993], ["Si", 0.5022, 0.5051, 0.5982], ["Si", 0.6694, 0.8355, 0.6019], ["Si", 0.4987, 0.9971, 0.6008], ["Si", 0.6764, 0.3344, 0.6011], ["Si", 0.8323, 0.6717, 0.5993], ["Si", 0.8338, 0.1669, 0.6003], ["C", 0.1703, 0.6735, 0.5864], ["C", 0.334, 0.0017, 0.5863], ["C", 0.1744, 0.1744, 0.5858], ["C", 0.3343, 0.5026, 0.5851], ["C", 0.5035, 0.835, 0.586], ["C", 0.5087, 0.3389, 0.5871], ["C", 0.6664, 0.6699, 0.5855], ["C", 0.8351, 0.0026, 0.5865], ["C", 0.6668, 0.166, 0.5866], ["C", 0.8361, 0.5038, 0.5866], ["C", 0.9998, 0.8364, 0.5855], ["C", 0.0018, 0.3377, 0.5876], ["Si", 0.1671, 0.6681, 0.5448], ["Si", 0.3331, 0.9998, 0.5449], ["Si", 0.1681, 0.1681, 0.5445], ["Si", 0.3333, 0.5003, 0.5441], ["Si", 0.5009, 0.8337, 0.5448], ["Si", 0.5021, 0.3343, 0.5449], ["Si", 0.6666, 0.6676, 0.5445], ["Si", 0.8329, 0.0001, 0.545], ["Si", 0.6664, 0.1663, 0.545], ["Si", 0.8336, 0.5004, 0.5449], ["Si", 1.0, 0.8337, 0.5446], ["Si", 0.0001, 0.334, 0.5452], ["C", 0.1667, 0.5, 0.5309], ["C", 0.3333, 0.8333, 0.5309], ["C", 0.1667, 1.0, 0.5309], ["C", 0.3333, 0.3333, 0.5309], ["C", 0.5, 0.6667, 0.5309], ["C", 0.5, 0.1667, 0.5309], ["C", 0.6667, 0.5, 0.5309], ["C", 0.8333, 0.8333, 0.5309], ["C", 0.6667, 1.0, 0.5309], ["C", 0.8333, 0.3333, 0.5309], ["C", 0.0, 0.6667, 0.5309], ["C", 0.0, 0.1667, 0.5309], ["Si", 0.1667, 0.5, 0.4895], ["Si", 0.3333, 0.8333, 0.4895], ["Si", 0.1667, 1.0, 0.4895], ["Si", 0.3333, 0.3333, 0.4895], ["Si", 0.5, 0.6667, 0.4895], ["Si", 0.5, 0.1667, 0.4895], ["Si", 0.6667, 0.5, 0.4895], ["Si", 0.8333, 0.8333, 0.4895], ["Si", 0.6667, 1.0, 0.4895], ["Si", 0.8333, 0.3333, 0.4895], ["Si", 0.0, 0.6667, 0.4895], ["Si", 0.0, 0.1667, 0.4895], ["C", 0.1667, 0.6667, 0.4757], ["C", 0.3333, 0.0, 0.4757], ["C", 0.1667, 0.1667, 0.4757], ["C", 0.3333, 0.5, 0.4757], ["C", 0.5, 0.8333, 0.4757], ["C", 0.5, 0.3333, 0.4757], ["C", 0.6667, 0.6667, 0.4757], ["C", 0.8333, 0.0, 0.4757], ["C", 0.6667, 0.1667, 0.4757], ["C", 0.8333, 0.5, 0.4757], ["C", 0.0, 0.8333, 0.4757], ["C", 0.0, 0.3333, 0.4757], ["Si", 0.1667, 0.6667, 0.4344], ["Si", 0.3333, 0.0, 0.4344], ["Si", 0.1667, 0.1667, 0.4344], ["Si", 0.3333, 0.5, 0.4344], ["Si", 0.5, 0.8333, 0.4344], ["Si", 0.5, 0.3333, 0.4344], ["Si", 0.6667, 0.6667, 0.4344], ["Si", 0.8333, 0.0, 0.4344], ["Si", 0.6667, 0.1667, 0.4344], ["Si", 0.8333, 0.5, 0.4344], ["Si", 0.0, 0.8333, 0.4344], ["Si", 0.0, 0.3333, 0.4344], ["C", 1.0, 0.5, 0.4207], ["C", 0.1667, 0.8333, 0.4207], ["C", 0.0, 0.0, 0.4207], ["C", 0.1667, 0.3333, 0.4207], ["C", 0.3333, 0.6667, 0.4207], ["C", 0.3333, 0.1667, 0.4207], ["C", 0.5, 0.5, 0.4207], ["C", 0.6667, 0.8333, 0.4207], ["C", 0.5, 1.0, 0.4207], ["C", 0.6667, 0.3333, 0.4207], ["C", 0.8333, 0.6667, 0.4207], ["C", 0.8333, 0.1667, 0.4207], ["Si", 1.0, 0.5, 0.3793], ["Si", 0.1667, 0.8333, 0.3793], ["Si", 0.0, 0.0, 0.3793], ["Si", 0.1667, 0.3333, 0.3793], ["Si", 0.3333, 0.6667, 0.3793], ["Si", 0.3333, 0.1667, 0.3793], ["Si", 0.5, 0.5, 0.3793], ["Si", 0.6667, 0.8333, 0.3793], ["Si", 0.5, 1.0, 0.3793], ["Si", 0.6667, 0.3333, 0.3793], ["Si", 0.8333, 0.6667, 0.3793], ["Si", 0.8333, 0.1667, 0.3793], ["C", 0.1667, 0.6667, 0.3655], ["C", 0.3333, 0.0, 0.3655], ["C", 0.1667, 0.1667, 0.3655], ["C", 0.3333, 0.5, 0.3655], ["C", 0.5, 0.8333, 0.3655], ["C", 0.5, 0.3333, 0.3655], ["C", 0.6667, 0.6667, 0.3655], ["C", 0.8333, 0.0, 0.3655], ["C", 0.6667, 0.1667, 0.3655], ["C", 0.8333, 0.5, 0.3655], ["C", 0.0, 0.8333, 0.3655], ["C", 0.0, 0.3333, 0.3655], ["H", 0.1667, 0.6667, 0.3421], ["H", 0.3333, 0.0, 0.3421], ["H", 0.1667, 0.1667, 0.3421], ["H", 0.3333, 0.5, 0.3421], ["H", 0.5, 0.8333, 0.3421], ["H", 0.5, 0.3333, 0.3421], ["H", 0.6667, 0.6667, 0.3421], ["H", 0.8333, 0.0, 0.3421], ["H", 0.6667, 0.1667, 0.3421], ["H", 0.8333, 0.5, 0.3421], ["H", 0.0, 0.8333, 0.3421], ["H", 0.0, 0.3333, 0.3421], ["Si", 0.9999, 0.502, 0.9991], ["Si", 0.1642, 0.8335, 0.0004], ["Si", 0.9933, 0.9891, 0.0008], ["Si", 0.1599, 0.3293, 0.9983], ["Si", 0.3313, 0.6661, 0.0003], ["Si", 0.3299, 0.1667, 0.999], ["Si", 0.4968, 0.4987, 0.9999], ["Si", 0.662, 0.8349, 0.0025], ["Si", 0.4945, 0.0002, 0.9984], ["Si", 0.6676, 0.3332, 0.0004], ["Si", 0.8283, 0.6639, 0.0017], ["Si", 0.826, 0.1588, 0.0003], ["C", 0.1649, 0.6659, 0.0138], ["C", 0.3315, 0.0015, 0.0133], ["C", 0.1601, 0.1614, 0.0125], ["C", 0.3284, 0.4962, 0.013], ["C", 0.4957, 0.8348, 0.014], ["C", 0.4987, 0.3324, 0.0132], ["C", 0.6621, 0.6663, 0.0141], ["C", 0.8325, 0.998, 0.0143], ["C", 0.6628, 0.1636, 0.0134], ["C", 0.8329, 0.4998, 0.0138], ["C", 0.9958, 0.8289, 0.0147], ["C", 0.9938, 0.3305, 0.0124], ["Si", 0.1663, 0.6663, 0.055], ["Si", 0.3336, 0.0006, 0.0548], ["Si", 0.1655, 0.1656, 0.0546], ["Si", 0.3321, 0.499, 0.0547], ["Si", 0.4988, 0.8339, 0.0553], ["Si", 0.4996, 0.333, 0.0548], ["Si", 0.6655, 0.6663, 0.0555], ["Si", 0.8339, 0.0002, 0.0557], ["Si", 0.6656, 0.1659, 0.055], ["Si", 0.8336, 0.5, 0.0552], ["Si", 0.9996, 0.8329, 0.0557], ["Si", 0.999, 0.3331, 0.0545], ["C", 0.1667, 0.5, 0.0688], ["C", 0.3333, 0.8333, 0.0688], ["C", 0.1667, 1.0, 0.0688], ["C", 0.3333, 0.3333, 0.0688], ["C", 0.5, 0.6667, 0.0688], ["C", 0.5, 0.1667, 0.0688], ["C", 0.6667, 0.5, 0.0688], ["C", 0.8333, 0.8333, 0.0688], ["C", 0.6667, 1.0, 0.0688], ["C", 0.8333, 0.3333, 0.0688], ["C", 0.0, 0.6667, 0.0688], ["C", 0.0, 0.1667, 0.0688], ["Si", 0.1667, 0.5, 0.1102], ["Si", 0.3333, 0.8333, 0.1102], ["Si", 0.1667, 1.0, 0.1102], ["Si", 0.3333, 0.3333, 0.1102], ["Si", 0.5, 0.6667, 0.1102], ["Si", 0.5, 0.1667, 0.1102], ["Si", 0.6667, 0.5, 0.1102], ["Si", 0.8333, 0.8333, 0.1102], ["Si", 0.6667, 1.0, 0.1102], ["Si", 0.8333, 0.3333, 0.1102], ["Si", 0.0, 0.6667, 0.1102], ["Si", 0.0, 0.1667, 0.1102], ["C", 0.1667, 0.6667, 0.124], ["C", 0.3333, 0.0, 0.124], ["C", 0.1667, 0.1667, 0.124], ["C", 0.3333, 0.5, 0.124], ["C", 0.5, 0.8333, 0.124], ["C", 0.5, 0.3333, 0.124], ["C", 0.6667, 0.6667, 0.124], ["C", 0.8333, 0.0, 0.124], ["C", 0.6667, 0.1667, 0.124], ["C", 0.8333, 0.5, 0.124], ["C", 0.0, 0.8333, 0.124], ["C", 0.0, 0.3333, 0.124], ["Si", 0.1667, 0.6667, 0.1653], ["Si", 0.3333, 0.0, 0.1653], ["Si", 0.1667, 0.1667, 0.1653], ["Si", 0.3333, 0.5, 0.1653], ["Si", 0.5, 0.8333, 0.1653], ["Si", 0.5, 0.3333, 0.1653], ["Si", 0.6667, 0.6667, 0.1653], ["Si", 0.8333, 0.0, 0.1653], ["Si", 0.6667, 0.1667, 0.1653], ["Si", 0.8333, 0.5, 0.1653], ["Si", 0.0, 0.8333, 0.1653], ["Si", 0.0, 0.3333, 0.1653], ["C", 1.0, 0.5, 0.179], ["C", 0.1667, 0.8333, 0.179], ["C", 0.0, 0.0, 0.179], ["C", 0.1667, 0.3333, 0.179], ["C", 0.3333, 0.6667, 0.179], ["C", 0.3333, 0.1667, 0.179], ["C", 0.5, 0.5, 0.179], ["C", 0.6667, 0.8333, 0.179], ["C", 0.5, 1.0, 0.179], ["C", 0.6667, 0.3333, 0.179], ["C", 0.8333, 0.6667, 0.179], ["C", 0.8333, 0.1667, 0.179], ["Si", 1.0, 0.5, 0.2204], ["Si", 0.1667, 0.8333, 0.2204], ["Si", 0.0, 0.0, 0.2204], ["Si", 0.1667, 0.3333, 0.2204], ["Si", 0.3333, 0.6667, 0.2204], ["Si", 0.3333, 0.1667, 0.2204], ["Si", 0.5, 0.5, 0.2204], ["Si", 0.6667, 0.8333, 0.2204], ["Si", 0.5, 1.0, 0.2204], ["Si", 0.6667, 0.3333, 0.2204], ["Si", 0.8333, 0.6667, 0.2204], ["Si", 0.8333, 0.1667, 0.2204], ["C", 0.1667, 0.6667, 0.2342], ["C", 0.3333, 0.0, 0.2342], ["C", 0.1667, 0.1667, 0.2342], ["C", 0.3333, 0.5, 0.2342], ["C", 0.5, 0.8333, 0.2342], ["C", 0.5, 0.3333, 0.2342], ["C", 0.6667, 0.6667, 0.2342], ["C", 0.8333, 0.0, 0.2342], ["C", 0.6667, 0.1667, 0.2342], ["C", 0.8333, 0.5, 0.2342], ["C", 0.0, 0.8333, 0.2342], ["C", 0.0, 0.3333, 0.2342], ["H", 0.1667, 0.6667, 0.2576], ["H", 0.3333, 0.0, 0.2576], ["H", 0.1667, 0.1667, 0.2576], ["H", 0.3333, 0.5, 0.2576], ["H", 0.5, 0.8333, 0.2576], ["H", 0.5, 0.3333, 0.2576], ["H", 0.6667, 0.6667, 0.2576], ["H", 0.8333, 0.0, 0.2576], ["H", 0.6667, 0.1667, 0.2576], ["H", 0.8333, 0.5, 0.2576], ["H", 0.0, 0.8333, 0.2576], ["H", 0.0, 0.3333, 0.2576], ["O", 0.5986, 0.1824, 0.9146], ["O", 0.6254, 0.5926, 0.8095], ["O", 0.8283, 0.1705, 0.6365], ["Y", 0.1857, 0.705, 0.9342], ["O", 0.5131, 0.7021, 0.7516], ["O", 0.6211, 0.9657, 0.7916], ["O", 0.6813, 0.3372, 0.9648], ["Y", 0.3192, 0.8498, 0.6671], ["O", 0.9135, 0.0226, 0.6849], ["O", 0.9712, 0.7718, 0.9167], ["O", 0.6147, 0.9438, 0.9196], ["O", 0.8914, 0.6051, 0.6819], ["Y", 0.8485, 0.7262, 0.8163], ["O", 0.8686, 0.6635, 0.8604], ["O", 0.1569, 0.8378, 0.9656], ["O", 0.1375, 0.3888, 0.7295], ["O", 0.0122, 0.5339, 0.6359], ["O", 0.1921, 0.3639, 0.6365], ["O", 0.4825, 0.5093, 0.6351], ["Y", 0.2928, 0.717, 0.8666], ["O", 0.145, 0.3154, 0.963], ["Y", 0.7063, 0.2982, 0.8698], ["Si", 0.9209, 0.6382, 0.8914], ["O", 0.6699, 0.8298, 0.6372], ["O", 0.1179, 0.5935, 0.8054], ["Y", 0.5119, 0.0688, 0.8155], ["Si", 0.6768, 0.7784, 0.7368], ["O", 0.9188, 0.3297, 0.8881], ["O", 0.1601, 0.3153, 0.8938], ["Si", 0.3287, 0.3447, 0.8864], ["Si", 0.0365, 0.3055, 0.8701], ["O", 0.3065, 0.0498, 0.7409], ["Y", 0.4598, 0.3716, 0.8137], ["O", 0.5096, 0.7733, 0.8536], ["Si", 0.3984, 0.2058, 0.6687], ["O", 0.8227, 0.6684, 0.9656], ["Y", 0.6842, 0.9364, 0.6793], ["O", 0.0164, 0.0601, 0.7823], ["Si", 0.8814, 0.7969, 0.9421], ["O", 0.6704, 0.1336, 0.6833], ["O", 0.3429, 0.5076, 0.6832], ["Y", 0.8617, 0.0855, 0.8055], ["Y", 0.173, 0.2797, 0.7644], ["O", 0.4919, 0.0073, 0.9621], ["Y", 0.3013, 0.6137, 0.7217], ["O", 0.6808, 0.72, 0.7034], ["Y", 0.9724, 0.8647, 0.6646], ["O", 0.9522, 0.1555, 0.8524], ["O", 0.3664, 0.1802, 0.6345], ["Y", 0.5247, 0.9564, 0.745], ["O", 0.6599, 0.0913, 0.8531], ["O", 0.0043, 0.5059, 0.9628], ["O", 0.6019, 0.2992, 0.8318], ["Si", 0.1455, 0.4605, 0.8122], ["O", 0.5364, 0.3413, 0.6812], ["O", 0.7926, 0.4843, 0.9063], ["O", 0.7576, 0.8152, 0.9242], ["Y", 0.0719, 0.2446, 0.69], ["Si", 0.2297, 0.0671, 0.7096], ["Si", 0.2025, 0.7626, 0.7938], ["O", 0.152, 0.8414, 0.6365], ["O", 0.7923, 0.77, 0.7591], ["Si", 0.5039, 0.0121, 0.926], ["O", 0.2985, 0.7794, 0.7646], ["O", 0.3645, 0.0599, 0.6875], ["O", 0.9698, 0.955, 0.9622], ["O", 0.1035, 0.8984, 0.7045], ["Y", 0.4894, 0.6598, 0.9321], ["O", 0.3268, 0.1791, 0.9633], ["Y", 0.1276, 0.1566, 0.9333], ["O", 0.4889, 0.9781, 0.6358], ["Y", 0.0227, 0.9077, 0.7527], ["O", 0.4483, 0.8329, 0.7023], ["O", 0.9152, 0.3652, 0.678], ["O", 0.819, 0.677, 0.6345], ["Y", 0.5119, 0.3347, 0.9353], ["Si", 0.7666, 0.2482, 0.6593], ["O", 0.0745, 0.6429, 0.8897], ["O", 0.0232, 0.3165, 0.7966], ["O", 0.3574, 0.9101, 0.909], ["Si", 0.4052, 0.169, 0.766], ["O", 0.1301, 0.1244, 0.7286], ["Si", 0.9939, 0.5428, 0.6715], ["O", 0.3164, 0.2072, 0.905], ["O", 0.4633, 0.4754, 0.9045], ["O", 0.0259, 0.0267, 0.6333], ["O", 0.4048, 0.3207, 0.7632], ["O", 0.3039, 0.4913, 0.8011], ["Y", 0.8507, 0.3313, 0.9347], ["O", 0.2505, 0.1938, 0.6834], ["O", 0.7163, 0.9469, 0.7316], ["O", 0.3151, 0.6363, 0.9071], ["Y", 0.7259, 0.947, 0.87], ["O", 0.7021, 0.3293, 0.6375], ["O", 0.3452, 0.3476, 0.8525], ["Y", 0.5331, 0.7318, 0.8059], ["O", 0.3393, 0.6751, 0.9648], ["O", 0.3441, 0.1222, 0.7993], ["Si", 0.3379, 0.5119, 0.6489], ["O", 0.6649, 0.855, 0.9669], ["O", 0.3114, 0.8452, 0.8218], ["Si", 0.7615, 0.978, 0.9402], ["O", 0.5524, 0.1589, 0.7666], ["O", 0.7826, 0.8783, 0.8287], ["O", 0.132, 0.45, 0.8486], ["O", 0.8948, 0.0821, 0.918], ["O", 0.3366, 0.6551, 0.6352], ["O", 0.1514, 0.629, 0.687], ["Y", 0.6684, 0.5582, 0.6715], ["O", 0.0685, 0.7953, 0.7894], ["O", 0.5043, 0.5038, 0.9641], ["O", 0.8052, 0.1308, 0.9636]]}, "structure_after_r2scan": {"lattice_angstrom": [[9.228, 5.328, 0.0], [-9.228, 5.328, 0.0], [0.0, 0.0, 45.697]], "sites_fractional": [["Si", 0.0042, 0.5084, 0.6006], ["Si", 0.1639, 0.8375, 0.6007], ["Si", 0.0056, 0.0061, 0.599], ["Si", 0.1692, 0.3358, 0.5994], ["Si", 0.3366, 0.6695, 0.5982], ["Si", 0.3398, 0.1691, 0.5993], ["Si", 0.5017, 0.5033, 0.5981], ["Si", 0.6693, 0.8343, 0.6016], ["Si", 0.498, 0.9955, 0.6005], ["Si", 0.6757, 0.3329, 0.6008], ["Si", 0.8315, 0.6697, 0.5993], ["Si", 0.8332, 0.1656, 0.5999], ["C", 0.1701, 0.6718, 0.5865], ["C", 0.3336, 0.0007, 0.5862], ["C", 0.1738, 0.1729, 0.5859], ["C", 0.3339, 0.5012, 0.5851], ["C", 0.5031, 0.8336, 0.5859], ["C", 0.5079, 0.3373, 0.5871], ["C", 0.666, 0.6683, 0.5855], ["C", 0.8351, 0.0018, 0.5864], ["C", 0.6663, 0.1648, 0.5864], ["C", 0.8358, 0.5025, 0.5866], ["C", 0.9993, 0.835, 0.5856], ["C", 0.0013, 0.3364, 0.5876], ["Si", 0.1672, 0.6679, 0.5449], ["Si", 0.3329, 0.9995, 0.5449], ["Si", 0.168, 0.1678, 0.5446], ["Si", 0.3333, 0.5001, 0.5441], ["Si", 0.5009, 0.8334, 0.5448], ["Si", 0.5022, 0.3341, 0.5449], ["Si", 0.6665, 0.6673, 0.5445], ["Si", 0.8329, 0.9997, 0.5451], ["Si", 0.6661, 0.1659, 0.545], ["Si", 0.8335, 0.5002, 0.545], ["Si", 0.9998, 0.8334, 0.5447], ["Si", 0.0001, 0.3337, 0.5452], ["C", 0.1667, 0.5, 0.5309], ["C", 0.3333, 0.8333, 0.5309], ["C", 0.1667, 1.0, 0.5309], ["C", 0.3333, 0.3333, 0.5309], ["C", 0.5, 0.6667, 0.5309], ["C", 0.5, 0.1667, 0.5309], ["C", 0.6667, 0.5, 0.5309], ["C", 0.8333, 0.8333, 0.5309], ["C", 0.6667, 1.0, 0.5309], ["C", 0.8333, 0.3333, 0.5309], ["C", 0.0, 0.6667, 0.5309], ["C", 0.0, 0.1667, 0.5309], ["Si", 0.1667, 0.5, 0.4895], ["Si", 0.3333, 0.8333, 0.4895], ["Si", 0.1667, 1.0, 0.4895], ["Si", 0.3333, 0.3333, 0.4895], ["Si", 0.5, 0.6667, 0.4895], ["Si", 0.5, 0.1667, 0.4895], ["Si", 0.6667, 0.5, 0.4895], ["Si", 0.8333, 0.8333, 0.4895], ["Si", 0.6667, 1.0, 0.4895], ["Si", 0.8333, 0.3333, 0.4895], ["Si", 0.0, 0.6667, 0.4895], ["Si", 0.0, 0.1667, 0.4895], ["C", 0.1667, 0.6667, 0.4757], ["C", 0.3333, 0.0, 0.4757], ["C", 0.1667, 0.1667, 0.4757], ["C", 0.3333, 0.5, 0.4757], ["C", 0.5, 0.8333, 0.4757], ["C", 0.5, 0.3333, 0.4757], ["C", 0.6667, 0.6667, 0.4757], ["C", 0.8333, 0.0, 0.4757], ["C", 0.6667, 0.1667, 0.4757], ["C", 0.8333, 0.5, 0.4757], ["C", 0.0, 0.8333, 0.4757], ["C", 0.0, 0.3333, 0.4757], ["Si", 0.1667, 0.6667, 0.4344], ["Si", 0.3333, 0.0, 0.4344], ["Si", 0.1667, 0.1667, 0.4344], ["Si", 0.3333, 0.5, 0.4344], ["Si", 0.5, 0.8333, 0.4344], ["Si", 0.5, 0.3333, 0.4344], ["Si", 0.6667, 0.6667, 0.4344], ["Si", 0.8333, 0.0, 0.4344], ["Si", 0.6667, 0.1667, 0.4344], ["Si", 0.8333, 0.5, 0.4344], ["Si", 0.0, 0.8333, 0.4344], ["Si", 0.0, 0.3333, 0.4344], ["C", 1.0, 0.5, 0.4207], ["C", 0.1667, 0.8333, 0.4207], ["C", 0.0, 0.0, 0.4207], ["C", 0.1667, 0.3333, 0.4207], ["C", 0.3333, 0.6667, 0.4207], ["C", 0.3333, 0.1667, 0.4207], ["C", 0.5, 0.5, 0.4207], ["C", 0.6667, 0.8333, 0.4207], ["C", 0.5, 1.0, 0.4207], ["C", 0.6667, 0.3333, 0.4207], ["C", 0.8333, 0.6667, 0.4207], ["C", 0.8333, 0.1667, 0.4207], ["Si", 1.0, 0.5, 0.3793], ["Si", 0.1667, 0.8333, 0.3793], ["Si", 0.0, 0.0, 0.3793], ["Si", 0.1667, 0.3333, 0.3793], ["Si", 0.3333, 0.6667, 0.3793], ["Si", 0.3333, 0.1667, 0.3793], ["Si", 0.5, 0.5, 0.3793], ["Si", 0.6667, 0.8333, 0.3793], ["Si", 0.5, 1.0, 0.3793], ["Si", 0.6667, 0.3333, 0.3793], ["Si", 0.8333, 0.6667, 0.3793], ["Si", 0.8333, 0.1667, 0.3793], ["C", 0.1667, 0.6667, 0.3655], ["C", 0.3333, 0.0, 0.3655], ["C", 0.1667, 0.1667, 0.3655], ["C", 0.3333, 0.5, 0.3655], ["C", 0.5, 0.8333, 0.3655], ["C", 0.5, 0.3333, 0.3655], ["C", 0.6667, 0.6667, 0.3655], ["C", 0.8333, 0.0, 0.3655], ["C", 0.6667, 0.1667, 0.3655], ["C", 0.8333, 0.5, 0.3655], ["C", 0.0, 0.8333, 0.3655], ["C", 0.0, 0.3333, 0.3655], ["H", 0.1667, 0.6667, 0.3421], ["H", 0.3333, 0.0, 0.3421], ["H", 0.1667, 0.1667, 0.3421], ["H", 0.3333, 0.5, 0.3421], ["H", 0.5, 0.8333, 0.3421], ["H", 0.5, 0.3333, 0.3421], ["H", 0.6667, 0.6667, 0.3421], ["H", 0.8333, 0.0, 0.3421], ["H", 0.6667, 0.1667, 0.3421], ["H", 0.8333, 0.5, 0.3421], ["H", 0.0, 0.8333, 0.3421], ["H", 0.0, 0.3333, 0.3421], ["Si", 0.0007, 0.5011, 0.999], ["Si", 0.1647, 0.8327, 1.0], ["Si", 0.9937, 0.9881, 0.0008], ["Si", 0.1606, 0.3285, 0.9982], ["Si", 0.3327, 0.6654, 0.0002], ["Si", 0.3306, 0.1657, 0.9989], ["Si", 0.4976, 0.4979, 0.9998], ["Si", 0.663, 0.834, 0.0024], ["Si", 0.4952, 0.9992, 0.9985], ["Si", 0.6687, 0.3323, 0.0003], ["Si", 0.8288, 0.6631, 0.0015], ["Si", 0.8267, 0.1579, 0.0003], ["C", 0.1659, 0.6654, 0.0136], ["C", 0.3318, 0.0003, 0.0132], ["C", 0.1607, 0.1607, 0.0124], ["C", 0.3291, 0.4954, 0.013], ["C", 0.4969, 0.8342, 0.014], ["C", 0.4996, 0.3317, 0.0131], ["C", 0.6629, 0.6657, 0.0141], ["C", 0.8332, 0.9973, 0.0143], ["C", 0.6635, 0.1627, 0.0134], ["C", 0.8334, 0.4993, 0.0137], ["C", 0.9964, 0.828, 0.0146], ["C", 0.9945, 0.3296, 0.0123], ["Si", 0.1664, 0.6662, 0.0548], ["Si", 0.3336, 0.0002, 0.0546], ["Si", 0.1654, 0.1652, 0.0546], ["Si", 0.3322, 0.4988, 0.0546], ["Si", 0.4989, 0.8337, 0.0552], ["Si", 0.4999, 0.3328, 0.0547], ["Si", 0.6656, 0.6661, 0.0554], ["Si", 0.834, 1.0, 0.0556], ["Si", 0.6657, 0.1657, 0.0549], ["Si", 0.8338, 0.5, 0.0551], ["Si", 0.9996, 0.8326, 0.0555], ["Si", 0.999, 0.3328, 0.0544], ["C", 0.1667, 0.5, 0.0688], ["C", 0.3333, 0.8333, 0.0688], ["C", 0.1667, 1.0, 0.0688], ["C", 0.3333, 0.3333, 0.0688], ["C", 0.5, 0.6667, 0.0688], ["C", 0.5, 0.1667, 0.0688], ["C", 0.6667, 0.5, 0.0688], ["C", 0.8333, 0.8333, 0.0688], ["C", 0.6667, 1.0, 0.0688], ["C", 0.8333, 0.3333, 0.0688], ["C", 0.0, 0.6667, 0.0688], ["C", 0.0, 0.1667, 0.0688], ["Si", 0.1667, 0.5, 0.1102], ["Si", 0.3333, 0.8333, 0.1102], ["Si", 0.1667, 1.0, 0.1102], ["Si", 0.3333, 0.3333, 0.1102], ["Si", 0.5, 0.6667, 0.1102], ["Si", 0.5, 0.1667, 0.1102], ["Si", 0.6667, 0.5, 0.1102], ["Si", 0.8333, 0.8333, 0.1102], ["Si", 0.6667, 1.0, 0.1102], ["Si", 0.8333, 0.3333, 0.1102], ["Si", 0.0, 0.6667, 0.1102], ["Si", 0.0, 0.1667, 0.1102], ["C", 0.1667, 0.6667, 0.124], ["C", 0.3333, 0.0, 0.124], ["C", 0.1667, 0.1667, 0.124], ["C", 0.3333, 0.5, 0.124], ["C", 0.5, 0.8333, 0.124], ["C", 0.5, 0.3333, 0.124], ["C", 0.6667, 0.6667, 0.124], ["C", 0.8333, 0.0, 0.124], ["C", 0.6667, 0.1667, 0.124], ["C", 0.8333, 0.5, 0.124], ["C", 0.0, 0.8333, 0.124], ["C", 0.0, 0.3333, 0.124], ["Si", 0.1667, 0.6667, 0.1653], ["Si", 0.3333, 0.0, 0.1653], ["Si", 0.1667, 0.1667, 0.1653], ["Si", 0.3333, 0.5, 0.1653], ["Si", 0.5, 0.8333, 0.1653], ["Si", 0.5, 0.3333, 0.1653], ["Si", 0.6667, 0.6667, 0.1653], ["Si", 0.8333, 0.0, 0.1653], ["Si", 0.6667, 0.1667, 0.1653], ["Si", 0.8333, 0.5, 0.1653], ["Si", 0.0, 0.8333, 0.1653], ["Si", 0.0, 0.3333, 0.1653], ["C", 1.0, 0.5, 0.179], ["C", 0.1667, 0.8333, 0.179], ["C", 0.0, 0.0, 0.179], ["C", 0.1667, 0.3333, 0.179], ["C", 0.3333, 0.6667, 0.179], ["C", 0.3333, 0.1667, 0.179], ["C", 0.5, 0.5, 0.179], ["C", 0.6667, 0.8333, 0.179], ["C", 0.5, 1.0, 0.179], ["C", 0.6667, 0.3333, 0.179], ["C", 0.8333, 0.6667, 0.179], ["C", 0.8333, 0.1667, 0.179], ["Si", 1.0, 0.5, 0.2204], ["Si", 0.1667, 0.8333, 0.2204], ["Si", 0.0, 0.0, 0.2204], ["Si", 0.1667, 0.3333, 0.2204], ["Si", 0.3333, 0.6667, 0.2204], ["Si", 0.3333, 0.1667, 0.2204], ["Si", 0.5, 0.5, 0.2204], ["Si", 0.6667, 0.8333, 0.2204], ["Si", 0.5, 1.0, 0.2204], ["Si", 0.6667, 0.3333, 0.2204], ["Si", 0.8333, 0.6667, 0.2204], ["Si", 0.8333, 0.1667, 0.2204], ["C", 0.1667, 0.6667, 0.2342], ["C", 0.3333, 0.0, 0.2342], ["C", 0.1667, 0.1667, 0.2342], ["C", 0.3333, 0.5, 0.2342], ["C", 0.5, 0.8333, 0.2342], ["C", 0.5, 0.3333, 0.2342], ["C", 0.6667, 0.6667, 0.2342], ["C", 0.8333, 0.0, 0.2342], ["C", 0.6667, 0.1667, 0.2342], ["C", 0.8333, 0.5, 0.2342], ["C", 0.0, 0.8333, 0.2342], ["C", 0.0, 0.3333, 0.2342], ["H", 0.1667, 0.6667, 0.2576], ["H", 0.3333, 0.0, 0.2576], ["H", 0.1667, 0.1667, 0.2576], ["H", 0.3333, 0.5, 0.2576], ["H", 0.5, 0.8333, 0.2576], ["H", 0.5, 0.3333, 0.2576], ["H", 0.6667, 0.6667, 0.2576], ["H", 0.8333, 0.0, 0.2576], ["H", 0.6667, 0.1667, 0.2576], ["H", 0.8333, 0.5, 0.2576], ["H", 0.0, 0.8333, 0.2576], ["H", 0.0, 0.3333, 0.2576], ["O", 0.599, 0.1796, 0.9145], ["O", 0.6284, 0.5865, 0.8098], ["O", 0.8262, 0.1672, 0.6362], ["Y", 0.1899, 0.7025, 0.9346], ["O", 0.5121, 0.6963, 0.7514], ["O", 0.6223, 0.9591, 0.7917], ["O", 0.6836, 0.3351, 0.9647], ["Y", 0.3191, 0.8438, 0.6665], ["O", 0.9122, 0.0194, 0.6849], ["O", 0.9702, 0.7696, 0.9162], ["O", 0.6188, 0.9451, 0.9197], ["O", 0.8897, 0.5984, 0.6819], ["Y", 0.8514, 0.7213, 0.8163], ["O", 0.8724, 0.658, 0.8602], ["O", 0.1571, 0.8361, 0.9652], ["O", 0.1381, 0.3824, 0.7294], ["O", 0.0126, 0.531, 0.6359], ["O", 0.192, 0.3617, 0.6364], ["O", 0.4821, 0.5064, 0.6351], ["Y", 0.2945, 0.7138, 0.8669], ["O", 0.1462, 0.314, 0.9628], ["Y", 0.7072, 0.2923, 0.8699], ["Si", 0.9229, 0.6339, 0.8916], ["O", 0.67, 0.8286, 0.637], ["O", 0.1187, 0.5875, 0.8062], ["Y", 0.5128, 0.0616, 0.8156], ["Si", 0.6756, 0.772, 0.7366], ["O", 0.9203, 0.3242, 0.8882], ["O", 0.1639, 0.3119, 0.8943], ["Si", 0.3326, 0.3416, 0.8865], ["Si", 0.0389, 0.2996, 0.8707], ["O", 0.3064, 0.0445, 0.7409], ["Y", 0.4618, 0.3659, 0.8137], ["O", 0.5118, 0.7724, 0.8535], ["Si", 0.3954, 0.1999, 0.6687], ["O", 0.8229, 0.6667, 0.9653], ["Y", 0.6832, 0.9328, 0.6791], ["O", 0.0147, 0.0529, 0.7822], ["Si", 0.8824, 0.7954, 0.942], ["O", 0.6683, 0.1293, 0.683], ["O", 0.3429, 0.5049, 0.6832], ["Y", 0.8631, 0.0803, 0.8061], ["Y", 0.1728, 0.273, 0.7643], ["O", 0.4926, 0.0057, 0.9621], ["Y", 0.2992, 0.6082, 0.7216], ["O", 0.6818, 0.7152, 0.7032], ["Y", 0.9708, 0.8611, 0.6642], ["O", 0.9575, 0.1492, 0.8531], ["O", 0.3643, 0.177, 0.6346], ["Y", 0.5238, 0.9488, 0.7451], ["O", 0.6696, 0.0898, 0.8522], ["O", 0.0062, 0.5046, 0.9627], ["O", 0.6013, 0.2915, 0.832], ["Si", 0.1491, 0.4561, 0.8128], ["O", 0.5332, 0.3356, 0.6813], ["O", 0.7948, 0.4801, 0.9063], ["O", 0.7585, 0.813, 0.9238], ["Y", 0.0706, 0.2403, 0.6895], ["Si", 0.2277, 0.0603, 0.7096], ["Si", 0.2018, 0.7561, 0.7941], ["O", 0.1522, 0.8389, 0.6365], ["O", 0.7898, 0.7633, 0.7592], ["Si", 0.5061, 0.0102, 0.9262], ["O", 0.2987, 0.7741, 0.7651], ["O", 0.3608, 0.053, 0.6873], ["O", 0.9696, 0.9526, 0.9622], ["O", 0.0994, 0.8923, 0.7047], ["Y", 0.4926, 0.6574, 0.9322], ["O", 0.3281, 0.1777, 0.9633], ["Y", 0.132, 0.1542, 0.9337], ["O", 0.4865, 0.9755, 0.6355], ["Y", 0.0198, 0.8999, 0.7524], ["O", 0.447, 0.8279, 0.7023], ["O", 0.9142, 0.3599, 0.6777], ["O", 0.8176, 0.674, 0.6346], ["Y", 0.5141, 0.3327, 0.9356], ["Si", 0.7646, 0.2441, 0.659], ["O", 0.077, 0.6391, 0.8906], ["O", 0.0283, 0.3113, 0.7971], ["O", 0.36, 0.9069, 0.9091], ["Si", 0.4043, 0.1614, 0.7663], ["O", 0.129, 0.1177, 0.7289], ["Si", 0.9928, 0.5374, 0.6714], ["O", 0.3209, 0.2046, 0.9051], ["O", 0.4677, 0.4733, 0.9044], ["O", 0.0252, 0.024, 0.6334], ["O", 0.4044, 0.3134, 0.7634], ["O", 0.3084, 0.4904, 0.8017], ["Y", 0.8531, 0.3304, 0.9349], ["O", 0.2476, 0.1873, 0.6835], ["O", 0.715, 0.9405, 0.7315], ["O", 0.3189, 0.6337, 0.907], ["Y", 0.7294, 0.9417, 0.8702], ["O", 0.7015, 0.3274, 0.6375], ["O", 0.3473, 0.3429, 0.8526], ["Y", 0.5372, 0.7271, 0.806], ["O", 0.3427, 0.674, 0.9647], ["O", 0.3439, 0.1153, 0.7996], ["Si", 0.3379, 0.5088, 0.6488], ["O", 0.6678, 0.8537, 0.9667], ["O", 0.3103, 0.8408, 0.822], ["Si", 0.7646, 0.9775, 0.9403], ["O", 0.5511, 0.1508, 0.767], ["O", 0.7835, 0.872, 0.8288], ["O", 0.1343, 0.4434, 0.8491], ["O", 0.8992, 0.0792, 0.9182], ["O", 0.3366, 0.6523, 0.6352], ["O", 0.1502, 0.6233, 0.687], ["Y", 0.6675, 0.552, 0.6715], ["O", 0.0668, 0.7868, 0.7891], ["O", 0.5049, 0.5017, 0.964], ["O", 0.807, 0.1293, 0.9635]]}, "definitions": "The barrier for holes is the channel's valence edge less the insulator's, and that for electrons is the insulator's conduction edge less the channel's. By our own rule, the glass's valence edge passes over one filled level for every 20 anions, which in oxides usually puts it 0.2 to 0.7 eV under the highest, and with nitrogen can put it further. Its conduction edge passes over up to as many empty levels that are spread over fewer than ten atoms.", "run_times": ["r²SCAN and HSE06 on the channel's crystal (8 atoms): 8 s on 16 vCPUs (Intel Xeon).", "melt, quench and vibrations of the glass with PET-MAD, 6 runs (108 atoms): 786 to 2,354 s each on 4 vCPUs (AMD EPYC, Intel Xeon).", "r²SCAN relaxation of the glass in the DFT code, 6 runs (108 atoms): 112 to 362 s each on 16 vCPUs (AMD EPYC, Intel Xeon).", "levels of the glass in the DFT code, once with HSE06 and twice with dielectric-dependent PBE0, 6 runs (108 atoms): 221 to 355 s each on 16 vCPUs (AMD EPYC, Intel Xeon).", "melt and quench of the insulator on the channel with PET-MAD, 10 runs (280 atoms): 1,145 to 2,139 s each on 16 vCPUs (AMD EPYC, Intel Xeon).", "r²SCAN relaxation of the stack in the DFT code, 10 runs (376 atoms): 181 to 586 s each on 16 vCPUs (AMD EPYC, Intel Xeon)."]}